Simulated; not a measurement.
{"title": "Zn(C₂H₅)₂(g) → ZnC₂H₅* + C₂H₅*, at two bonded surface atoms (bare Ga and bare N) on GaN(10-10)", "sort": "dissociative adsorption", "process": "epitaxy on GaN from the vapour, or its doping, pretreatment or contamination", "equation": "Zn(C₂H₅)₂(g) → ZnC₂H₅* + C₂H₅*", "surface": "GaN(10-10): the unreconstructed m-plane. It is clean. The site is two bonded surface atoms (Ga and N), which are bare. In the equation, * marks a group on the surface.", "molecules": ["diethylzinc"], "series": [{"series": "dissociative adsorption, as the reaction changes (crystal: GaN; face: (10-10); cover of the other sites: none; at two bonded surface atoms (bare Ga and bare N))", "what_changes": "the reaction", "here": "Zn(C₂H₅)₂(g) → ZnC₂H₅* + C₂H₅*"}, {"series": "dissociative adsorption, as the face changes (reaction: Zn(C₂H₅)₂(g) → ZnC₂H₅* + C₂H₅*; crystal: GaN; cover of the other sites: none)", "what_changes": "the face", "here": "(10-10), at two bonded surface atoms (bare Ga and bare N)"}, {"series": "dissociative adsorption, as the crystal changes (reaction: Zn(C₂H₅)₂(g) → ZnC₂H₅* + C₂H₅*; face: (10-10); cover of the other sites: none; site: two bonded surface atoms)", "what_changes": "the crystal", "here": "GaN, at two bonded surface atoms (bare Ga and bare N)"}, {"series": "dissociative adsorption, as the site changes (reaction: Zn(C₂H₅)₂(g) → ZnC₂H₅* + C₂H₅*; crystal: GaN; face: (10-10); cover of the other sites: none)", "what_changes": "the site", "here": "at two bonded surface atoms (bare Ga and bare N)"}], "method": {"slab": "The slab has 6 atomic layers, and was built at the bulk's r²SCAN+rVV10 lattice constants. Its lowest two layers are held, as is the underside's ending of H. The top's reconstruction and cover were chosen, and weren't tested against others. For this record DFT relaxed all but the 48 held atoms of the slab's 112 (Ga₄₈N₄₈H₁₆), in a periodic cell of 12.71 by 10.35 Å at 90° (1.32 nm²) that is 27.5 Å high.", "dft": "Plane-wave PAW DFT in our DFT code, with a cutoff of 510 eV (around which the plane waves fade out), a 2×2 mesh of k-points shifted from Γ by 0.5 and 0.5 of a step, Gaussian smearing of 0.02 eV and a dipole correction. Each gas is one molecule in a box, at the same cutoff. Structures were converged on r²SCAN+rVV10's own forces, to 0.03 eV/Å unless a doubt says otherwise, by our optimiser, in which a learned potential only chooses the next point. Each energy is then a single point with a search for lower electronic states, magnetic ones included. The values in HSE06-D3(BJ), rev-vdW-DF2, RPBE and ωB97M-V are such single points on r²SCAN+rVV10's structures, and not those methods' own minima or saddles. RPBE has no dispersion term, so can put a state that dispersion binds, as it does a large adsorbed molecule, far too high.", "search": "Paths were searched with the potential PET-MAD (PET-MAD-S 1.6, learned from r²SCAN without spin), with D3(BJ) added. From 2 choices of reacting atoms it relaxed 112 poses with the bonds half made, tried to climb from 19 of them to saddles, and drove the bonds from 10 other starts, and found 6 paths, repeats included. The choices were of these sorts: ZnC₂H₅ goes to the Ga atom and C₂H₅ to the N atom; ZnC₂H₅ goes to the N atom and C₂H₅ to the Ga atom. One of the lowest paths was then tried in DFT. A lower path, or another reaction altogether, may exist. Any barrier between the gas and the path's start wasn't searched for in DFT."}, "known_errors": ["This sort of step missed our check against measurements. Against 3 measured activation energies of hydrides' and HCl's sticking on Si(001) and Ge(001), with zero-point terms added and the lowest of our mechanisms for each, r²SCAN+rVV10 was off by 0.33 eV on average (98% of their mean size), and too low in each. On the same structures the error was 0.26 eV (77%) in HSE06-D3(BJ), 0.21 eV (62%) in rev-vdW-DF2, 0.19 eV (57%) in RPBE. An apparent activation energy of sticking is only a rough measure of the saddle's energy from the gas.", "In 94 random steps of this kind, a second search with two to four times the tries found a path more than 0.1 eV lower, or one with no barrier, in 6, where barriers averaged 1.0 eV. Six slower ones hadn't ended, and neither search can find a mechanism that wasn't among its routes.", "On our structures, mostly of non-metals, VASP's single points repeated 133 of r²SCAN+rVV10's barriers to 0.008 eV on average (1% of their mean size), and 159 reaction energies to 0.012 eV (1%). A finer k-mesh moved such values by under 0.01 eV on average (under 1%), and by 0.17 eV at most.", "Energies are electronic ones, extrapolated to no smearing, with no zero-point, thermal or entropy terms and no spin–orbit coupling. They hold for this slab and coverage, and the slab's size wasn't varied for this case."], "reacting_bonds": {"site_and_mechanism": "ZnC₂H₅ goes to the N atom and C₂H₅ to the Ga atom", "bonds_to_form": ["Zn113–N6", "C114–Ga2"], "bonds_to_break": ["Zn113–C114"]}, "outcome": "No barrier was found along this path. DFT followed it downhill to the reacted state. It starts 0.45 eV below the reactants apart, with the gas's nearest atom 3.3 Å from one of the surface's.", "values": [{"quantity": "barrier from the path's start to its end", "definition": "No saddle was found, in r²SCAN+rVV10. The other methods didn't test that.", "eV": {"r²SCAN+rVV10": 0.0}}, {"quantity": "reaction energy", "definition": "The energy of the path's end less that of the reactants apart. It's negative where the step releases energy. The product is the minimum in which this path ends, and may not be the lowest.", "eV": {"r²SCAN+rVV10": -2.77, "HSE06-D3(BJ)": -2.88, "rev-vdW-DF2": -2.44, "RPBE": -1.42, "ωB97M-V": -2.79}, "agreement": "The slab's 4 methods with dispersion agree on the sign, and span 0.44 eV, or 16% of r²SCAN+rVV10's value. RPBE, without dispersion, has the same sign as r²SCAN+rVV10."}, {"quantity": "reaction energy to the lowest product found", "definition": "The same equation's energy, to the lowest product of a separate search over sites and conformers, which a learned potential proposed and DFT relaxed. No path to that product was calculated. This case's series take this value. Its route or site, before it relaxed: ZnC₂H₅ goes to the N atom and C₂H₅ to the Ga atom. In it Ga2 is bonded to N6, N22, C114 and N23; N6 is bonded to Zn113, Ga26, Ga27 and Ga2; Zn113 is bonded to N6 and C121; C114 is bonded to H120, H119, C115 and Ga2. It's the lower of the two in r²SCAN+rVV10, but in RPBE the product of the plain reaction energy lies lower.", "eV": {"r²SCAN+rVV10": -2.86, "HSE06-D3(BJ)": -2.97, "rev-vdW-DF2": -2.49, "RPBE": -1.31, "ωB97M-V": -2.89}, "agreement": "The slab's 4 methods with dispersion agree on the sign, and span 0.48 eV, or 17% of r²SCAN+rVV10's value. RPBE, without dispersion, has the same sign as r²SCAN+rVV10."}], "states": {"about": "All of these are r²SCAN+rVV10's, unless a key names another method. An atom's number is its place in the cell, and a bonded neighbour is any atom within about 1.3 times the sum of the covalent radii, which at a saddle can be a mere contact. Energies count from the surface before the step, with any arriving gas far away. A slab's gap and edges are those of the whole thin slab at its k-points, surface states and underside included, so they aren't the material's own. Those points omit Γ, so they can overstate even the slab's gap, and serve only to compare states. Where a molecule has no bound empty level, its LUMO is a state of its box. The dipole is the whole cell's, and is positive where its positive end is on top.", "in_order": [{"state": "the surface before the step", "is": "a minimum", "bonded_neighbours_Å": {"Ga2": "N6 1.81, N22 1.90, N23 1.90", "N6": "Ga2 1.81, Ga26 1.88, Ga27 1.88"}, "bader_charges_e": {"Ga2": 1.55, "N6": -1.59}, "gap_eV": {"r²SCAN+rVV10": 2.66, "HSE06-D3(BJ)": 3.49}, "band_edges_from_the_vacuum_eV": {"r²SCAN+rVV10": {"highest_filled": -5.93, "lowest_empty": -3.26}, "HSE06-D3(BJ)": {"highest_filled": -6.32, "lowest_empty": -2.84}}, "dipole_e_Å": 0.14}, {"state": "the arriving gas", "is": "a molecule of ZnC₄H₁₀", "lengths_Å": {"Zn113–C114": 1.93}, "bonded_neighbours_Å": {"Zn113": "C121 1.93, C114 1.93", "C114": "H120 1.10, H119 1.10, C115 1.53, Zn113 1.93"}, "bader_charges_e": {"Zn113": 0.78, "C114": -0.31}, "homo_lumo_gap_eV": {"r²SCAN+rVV10": 5.11, "HSE06-D3(BJ)": 5.47}}, {"state": "the path's start", "is": "no minimum, but the point from which DFT's free relaxation began, as the potential's search placed it", "energy_eV": -0.45, "lengths_Å": {"Zn113–N6": 3.38, "C114–Ga2": 3.62, "Zn113–C114": 1.95}}, {"state": "the path's end", "is": "a minimum", "energy_eV": -2.77, "lengths_Å": {"Zn113–N6": 1.86, "C114–Ga2": 1.98, "Zn113–C114": 3.13}, "bonded_neighbours_Å": {"Ga2": "N22 1.97, N23 1.98, N6 1.98, C114 1.98", "N6": "Zn113 1.86, Ga26 1.92, Ga27 1.92, Ga2 1.98", "Zn113": "N6 1.86, C121 1.91", "C114": "H120 1.09, H119 1.10, C115 1.53, Ga2 1.98"}, "bader_charges_e": {"Ga2": 1.55, "N6": -1.63, "Zn113": 0.87, "C114": -0.36, "sum over the atoms from the gas": 0.14}, "gap_eV": {"r²SCAN+rVV10": 2.65, "HSE06-D3(BJ)": 3.46}, "dipole_e_Å": 0.37}]}, "structures": {"about": "Positions in Å of the reacting groups and the atoms that hold them, with the vacuum along +z. The slab is periodic in its plane, so two bonded atoms may be printed a cell apart. The minima and saddles are r²SCAN+rVV10's.", "the path's start": "Ga2 4.76 2.71 13.68; N6 4.77 4.50 13.94; N22 3.18 1.90 13.01; N23 6.35 1.90 13.01; Ga26 3.18 5.12 13.11; Ga27 6.35 5.12 13.11; Zn113 4.81 3.92 17.27; C114 4.28 2.05 17.20; C115 3.96 1.51 18.60; H116 3.65 0.46 18.57; H117 4.82 1.56 19.27; H118 3.15 2.06 19.08; H119 3.40 1.90 16.55; H120 5.07 1.43 16.76; C121 5.38 5.68 17.84; C122 5.68 5.71 19.35; H123 5.99 6.70 19.70; H124 4.80 5.44 19.94; H125 6.47 5.02 19.62; H126 6.28 5.97 17.28; H127 4.61 6.42 17.59", "the path's end": "Ga2 4.77 2.54 14.03; N6 4.77 4.51 13.89; N22 3.20 1.93 13.00; N23 6.33 1.93 12.99; Ga26 3.16 5.11 13.02; Ga27 6.37 5.11 13.01; Zn113 4.81 5.11 15.64; C114 4.89 1.99 15.93; C115 6.34 1.98 16.41; H116 6.43 1.71 17.47; H117 6.93 1.24 15.86; H118 6.83 2.96 16.30; H119 4.29 2.66 16.56; H120 4.45 1.00 16.03; C121 4.87 5.86 17.40; C122 4.77 4.82 18.53; H123 4.82 5.30 19.51; H124 3.82 4.27 18.48; H125 5.57 4.09 18.48; H126 5.80 6.43 17.49; H127 4.06 6.59 17.49"}, "run_times": ["relaxations with the learned potential PET-MAD and D3(BJ) (112 atoms): 22 s on 8 vCPUs (Intel Xeon).", "search for the step's paths with the learned potential PET-MAD and D3(BJ) (127 atoms): 3,156 s on 16 vCPUs (AMD EPYC).", "r²SCAN+rVV10 relaxation in our DFT code, with the learned potential PET-MAD choosing the steps, 5 runs (112 to 127 atoms): 56 to 513 s each on 16 vCPUs (AMD EPYC, Intel Xeon).", "r²SCAN+rVV10 single point in our DFT code, with a search for lower electronic states, 7 runs (112 to 127 atoms): 99 to 464 s each on 16 vCPUs (AMD EPYC, AMD EPYC 9755, Intel Xeon, Intel Xeon 6975P-C).", "r²SCAN+rVV10 relaxation of a molecule in our DFT code, with the learned potential PET-MAD choosing the steps (15 atoms): 31 s on 8 vCPUs (AMD EPYC).", "r²SCAN+rVV10 single point of a molecule in our DFT code, with a search for lower electronic states (15 atoms): 25 s on 8 vCPUs (AMD EPYC).", "r²SCAN+rVV10 search for saddles and their ends in our DFT code, with the learned potential PET-MAD choosing the steps (127 atoms): 1,497 s on 16 vCPUs (Intel Xeon).", "search for the lowest product with the learned potential PET-MAD and D3(BJ) (127 atoms): 758 s on 16 vCPUs (AMD EPYC).", "rev-vdW-DF2 single point in our DFT code, with a search for lower electronic states, 3 runs (112 to 127 atoms): 92 to 107 s each on 16 vCPUs (AMD EPYC).", "RPBE single point in our DFT code, with a search for lower electronic states, 3 runs (112 to 127 atoms): 96 to 190 s each on 16 vCPUs (AMD EPYC, AMD EPYC 9755).", "HSE06-D3(BJ) single point in our DFT code, with a search for lower electronic states, 2 runs (127 atoms): 29 to 30 s each on one H100.", "ωB97M-V single point in our DFT code, with a search for lower electronic states, 2 runs (127 atoms): 73 to 76 s each on one H100.", "rev-vdW-DF2 single point of a molecule in our DFT code, with a search for lower electronic states (15 atoms): 20 s on 8 vCPUs (AMD EPYC).", "RPBE single point of a molecule in our DFT code, with a search for lower electronic states (15 atoms): 10 s on 8 vCPUs (AMD EPYC).", "HSE06-D3(BJ) single point of a molecule in our DFT code, with a search for lower electronic states (15 atoms): 30 s on 8 vCPUs (AMD EPYC).", "ωB97M-V single point of a molecule in our DFT code, with a search for lower electronic states (15 atoms): 63 s on 8 vCPUs (AMD EPYC).", "HSE06-D3(BJ) single point in our DFT code, with a search for lower electronic states (112 atoms): 22 s on one H200.", "ωB97M-V single point in our DFT code, with a search for lower electronic states (112 atoms): 58 s on one H200.", "r²SCAN+rVV10 force constants by finite differences in our DFT code, 2 runs (112 to 127 atoms): 830 to 3,823 s each on 16 vCPUs (Intel Xeon).", "r²SCAN+rVV10 force constants by finite differences in our DFT code (15 atoms): 206 s on 8 vCPUs (AMD EPYC)."]}